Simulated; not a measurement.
{"formula": "CsNb4Br11", "space_group": "Pmma", "property": "point defect", "of": {"defect": "Se on Br's site", "site": ["Br", "4j", 0.0873, 0.5, 0.2224]}, "method": {"name": "r²SCAN+rVV10 supercell at one k-point, searched from several starting structures in PBEsol, corrected for its size, and set against HSE06's band edges", "program": "VASP 6.6.1, with our DFT code for the band edges and the permittivity, and pydefect 0.10.1 for the correction", "known_error": "Twenty-four acceptors' levels were 0.26 eV from measured ones on average, and mostly too deep; formation energies were 0.5 eV off for Schottky and Frenkel pairs, nearly all in halides, and a like calculation of neutral oxygen vacancies was 0.8 eV off."}, "caution": "The crystal's structure or ground state is in some doubt; see the notes after the results.", "values": {"host_band_gap_eV": 1.09, "stable_charges": [1, 0, -1], "transition_levels": [{"charges": "+1/0", "above_valence_band_eV": 0.06, "below_conduction_band_eV": 1.03}, {"charges": "0/-1", "above_valence_band_eV": 0.89, "below_conduction_band_eV": 0.2}], "formation_energy_with_fermi_level_at_valence_band_top_eV": {"+1": 0.0, "0": 0.06, "-1": 0.95}, "formation_energy_with_fermi_level_in_mid_gap_eV": 0.06, "growth_for_these_energies": {"favours_the_defect": "most", "chemical_potentials_from_elements_at_0_K_eV": {"Se": -1.82, "Br": -1.54}, "in_equilibrium_with": ["solid Cs₃Nb₂Br₉ (structure by analogy)", "solid Nb₂Se from the Materials Project", "solid Nb₃SeBr₇ (structure by analogy)"]}, "unpaired_electrons": {"+1": 0, "0": 1, "-1": 0}, "capture_of_a_carrier": {"charge_before": -1, "captures": "hole", "zero_phonon_line_eV": 0.89, "relaxation_energy_eV": 0.28, "mean_phonon_energy_meV": 20, "huang_rhys_factor": 14.0, "classical_barrier_to_nonradiative_capture_eV": 0.34, "emission_peak_if_radiative_eV": 0.62, "emission_width_at_300_K_eV": 0.29}}, "structure": {"cell": {"a": 16.961, "b": 7.289, "c": 7.014}, "sites": [["Cs", "2e", 0.25, 0, 0.4954], ["Nb", "4g", 0, 0.2934, 0], ["Nb", "4j", 0.1388, 0.5, 0.8787], ["Br", "2f", 0.25, 0.5, 0.584], ["Br", "4i", 0.0849, 0, 0.1379], ["Br", "4j", 0.0873, 0.5, 0.2224], ["Br", "4k", 0.25, 0.2623, 0.0137], ["Br", "8l", 0.0778, 0.245, 0.6777]], "relaxed_in": "r²SCAN+rVV10", "starting_structure": "a measured one from the Crystallography Open Database"}, "ground_state": {"method": "r²SCAN+rVV10", "program": "our DFT code", "energy_above_hull_meV_per_atom": 0, "magnetic_order": "none"}, "notes_on_the_results": {"notes": ["Charges from +1 to −1 were calculated, in a supercell of 64 atoms whose images lie 10.1 Å apart. There, at one mean-value k-point, away from Γ, VASP relaxed ten defect structures with PBEsol, and then, with r²SCAN+rVV10, the best at each charge that the defect held. A relaxation stops, often at its first step in the second functional, once it is predicted to gain under 4 meV more in the first or 8 meV in the second, and that gain is counted. One that runs out of steps may have up to 50 meV left. The size correction (after Kumagai and Oba) uses a static permittivity of 6.5 to 9.9 by axis, from our DFT code's perturbation theory with r²SCAN. That functional gives this crystal a direct gap of only 0.51 eV, so the permittivity is a rough one, from a coarse k-mesh that avoids the points of high symmetry. Of three sites it is on the one that is lowest at a charge of −1, by 1.09 and 1.10 eV in PBEsol. Its other charges were started only there, and on another site its levels may differ. Of the five sites that Br has, only three were calculated.", "Aligned by the mean electrostatic potential, HSE06's valence-band top lies 0.35 eV below r²SCAN+rVV10's, and its conduction-band bottom 0.29 eV above r²SCAN+rVV10's, whose gap is 0.46 eV with the supercell's settings. Unless it is said below, a deep level stays put while those edges move, so its depth changes by that edge's shift.", "At a charge of −1, it has 3 Nb at 2.51 to 2.56 Å, where Br had 3 Nb at 2.56 to 2.63 Å. At a charge of 0, with one unpaired electron and 88% of the atoms' spin on two Nb, it has 3 Nb at 2.51 to 2.56 Å, where Br had 3 Nb at 2.56 to 2.63 Å. At a charge of +1, it has 3 Nb at 2.50 to 2.57 Å, where Br had 3 Nb at 2.56 to 2.63 Å.", "At a charge of −1 the defect can capture a hole from the valence-band top, which frees 0.89 eV. The atoms then move, by 2.6 amu^½ Å in mass-weighted distance, and give 0.28 eV to phonons, so the emission peaks at 0.62 eV. Of that relaxation, 0.07 eV is the correction for the cell's size, mostly for the ions' polarisation beyond it. The motion and its forces are only those within the cell. By the forces that set off that motion, the phonons' mean energy is 20 meV, and so the Huang–Rhys factor is 14. That makes the band 0.17 eV wide at half its height in the cold, and 0.29 eV at 300 K. The two states' parabolas cross 0.34 eV up, which is the classical barrier to capture without light. Any error in HSE06's gap passes into these energies. Stiff modes rule the phonons' mean energy, so the Huang–Rhys factor is a lower bound. In our tests in GaN, this method's emission peaks were 0.15 to 0.9 eV too low.", "Br₂ is taken as no richer than at 1000 K and 1 bar, and all else is at 0 K. With the Fermi level less than 0.14 eV below the conduction-band bottom its energy is below zero, so it would form until it had pushed the Fermi level back.", "The level (+1/0) lies inside r²SCAN's own valence band, and would leave the gap if it moved with that edge to HSE06's. The level (0/−1) lies inside r²SCAN's own conduction band, and would leave the gap if it moved with that edge to HSE06's. The level (+1/0) lies so near the valence-band top that the charge +1 may not be stable. Only the nearest neighbours are listed, so longer bonds may be left out.", "The remaining notes are on the crystal's structure and ground state.", "In r²SCAN+rVV10, a gap as narrow as this crystal's is often half the real one, or less."]}, "run_times": {"this_property": ["Our DFT code, r²SCAN single point (32 atoms, 12 k-points): 16 s on 4 vCPUs (AMD EPYC).", "Our DFT code, r²SCAN single point (32 atoms, 60 k-points): 17 s on 16 vCPUs (AMD EPYC).", "Our DFT code, r²SCAN single point with band energies, 3 runs (32 atoms): from 9 s (24 k-points, bands at 4 k-points) to 27 s (36 k-points, bands at 39 k-points) on 16 vCPUs (AMD EPYC), summing to 58 s.", "Our DFT code, HSE06 single point with band energies (32 atoms, 12 k-points, bands at 2 k-points): 3.6 min on 32 vCPUs (AMD EPYC).", "Our DFT code, r²SCAN DFPT permittivity and Born charges with their ground state (32 atoms, 12 k-points): 12 min on 16 vCPUs (Intel Xeon).", "Our DFT code, r²SCAN DFPT Γ-point phonons with their ground state (32 atoms, 12 k-points): 86 min on 16 vCPUs (AMD EPYC).", "pydefect, finite-size charge corrections, 11 runs: 2 to 3 s each on 4 vCPUs (AMD EPYC), summing to 28 s.", "Its runs, timed or not, include those on the perfect crystal, and any on an element, but not those behind its hull of competing phases."]}}